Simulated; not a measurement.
{"property": "hyperfine couplings of a paramagnetic defect, as ESR and ENDOR would see them", "host": "θ-Al₂O₃", "formula": "Al2O3", "defect": "F on a site of O next to an interstitial H", "symbol": "F_O–H_i", "charge": 1, "spin_S": "1/2", "lies_on": "site 1 of O's 3 kinds (3 Al at a mean 1.83 Å in the crystal)", "method": "Every coupling is calculated by DFT, and not measured, in the plane-wave PAW program VASP 6.6.1 (a patched build), with the tensors as in Szász, Hornos, Marsman and Gali (Phys. Rev. B 88, 075202). Each is under its method's name: the screened hybrid HSE06; DD-PBE0, an unscreened hybrid with a share of 1/ε∞ = 0.332 of exact exchange (with ε∞ from r²SCAN in our DFT code); the meta-GGA r²SCAN; or the GGA PBEsol. With less exact exchange a trapped carrier tends to spread further. The cell has 190 sites, on r²SCAN's lattice from our DFT code, with the Γ point alone, a cutoff of 400 eV and the PAW files Al_GW, F, H and O. The starting structure and the spin came from an earlier search over sites, shapes and spins, in r²SCAN and HSE06 in our DFT code. HSE06 relaxed it at that spin, aiming at forces under 0.05 eV/Å. Each method was then made self-consistent at that one structure and spin, from HSE06's orbitals. The contact term includes VASP's perturbative term for the core's polarisation at F and O, which VASP finds with a GGA's potential in every method. It leaves out the frozen core's polarisation at Al. The calculation is scalar-relativistic, with no spin–orbit coupling, and so has no g shift and no orbital term. It has no vibrations either. Nuclear spins, moments and abundances are from EasySpin's table, after Stone (IAEA INDC(NDS)-0658 and 0650).", "lab_check": "For nuclei other than transition-metal guests' own, the method passed its check against 73 measured couplings of 45 centres: HSE06's median error in a coupling's size was 7%, with 65 within 30%. DD-PBE0's was 7%, r²SCAN's 10% and PBEsol's 19%. HSE06's median error in 16 measured quadrupole couplings' sizes was 8%, and 58 of 71 centres had the point group of their source's model. Signs weren't checked, and many of the measured values were read from abstracts or from others' tables. Another 8 measured centres have no finished calculation.", "known_error": "In tests in HSE06 on a few centres, the largest coupling of the atom with the most spin changed by up to 7% in a cell twice as large (5 centres, in SiC, AlN, Si₃N₄ and HfO₂), by up to 3% with a higher cutoff and finer grids (9 centres), and by under 1% when relaxed further (10). In the first two of those tests, weaker couplings changed by up to 11% and 6%. All of those were at the Γ point. For five more centres in smaller cells of InGaZnO₄, In₂O₃ and ZnO, three of them at a mean-value point, the higher cutoff and finer grids changed none by over 4%. In narrower gaps the spin reaches further, and the errors are larger: for Se⁺ in Si, in PBEsol, 512 sites on a mesh changed the nearest Si's coupling by about 20%, and a weaker one by over a factor of two. Each PAW file was tested on a few small radicals or free ions, against all-electron X2C in PySCF in the same functional, with the coupling's operator by our own code. Each isotope below has VASP's error in a for the worst test with s-like spin, and for the worst with pure p or d spin, whose a comes from polarisation alone, where there was such a test. Those errors are percentages of the all-electron HSE06 value, and a positive one lies on the side away from zero. With p or d spin, much of r²SCAN's and PBEsol's difference from HSE06 in a is this error in the core's treatment, so b and the atoms' spins compare the functionals more fairly. The field gradients weren't tested in that way. Quadrupole couplings of B, Zn, Ga, Ge and In may be somewhat off. Searching 61 defects again, with three times the random moves, found a lower state at 7 of their 183 stable charges (4%).", "definitions": "Couplings are for H = S·A·I, with the state's whole spin S, and include the sign of the isotope's magnetic moment. The isotropic part a is the contact term. The axial part b is half of the dipolar principal value of largest size, so an axial tensor has a + 2b along its axis and a − b across it. At g = 2, 28.0 MHz splits a line by 1 mT. Vzz is the electric field gradient's principal value of largest size, and η is |Vxx − Vyy|/|Vzz|. In the methods other than HSE06, b and Vzz are from the principal values whose axes lie nearest to HSE06's. An atom's spin is the net spin, in electrons, of all the space that is nearer to it than to any other atom, so a vacancy's is shared among its neighbours. The parts by angular momentum are those within its PAW sphere, which misses much of a diffuse orbital and can take in some of a neighbour's. Places are in Å from the defect's middle. They and the axes are in the Cartesian frame of the primitive cell below. A small v is a vacancy.", "notes": ["In the search this charge was never the lowest, at any Fermi level in the gap, so it would be seen only out of equilibrium, as after light or irradiation.", "The quadrupole coupling of Al may be somewhat too small, through its PAW file."], "structure_in_HSE06": {"in_words": "One F lies on a 3-fold site of O, with 3 Al at 1.86 to 2.13 Å and 1 H at 2.19 Å. One H lies between the sites, with 1 O at 1.44 Å. Those two atoms are 2.19 Å apart.", "atoms_as_element_x_y_z_spin": ["F 0.52 -0.73 -0.62 0.03", "H -0.52 0.73 0.62 0.50", "O -1.96 0.80 0.55 0.22", "Al 0.86 -0.57 1.20 0.05", "Al 0.82 -2.20 -1.89 0.00", "Al 0.85 2.23 1.05 0.02", "Al 0.83 0.93 -1.92 0.00", "O -0.45 -0.67 2.38 0.03", "O 0.51 2.28 -0.69 0.04", "O -0.43 2.27 2.33 0.02", "O 1.88 0.82 1.36 0.05", "O 0.95 -0.64 -3.10 0.00", "Al -2.29 -0.68 1.75 0.00", "Al -2.38 0.82 -1.20 0.00", "Al -2.27 2.30 1.74 0.00"]}, "spin_on_all_atoms_by_element": {"HSE06": {"Al": 0.09, "F": 0.03, "H": 0.51, "O": 0.38}, "DD-PBE0": {"Al": 0.08, "F": 0.03, "H": 0.51, "O": 0.38}, "r²SCAN": {"Al": 0.08, "F": 0.03, "H": 0.5, "O": 0.39}, "PBEsol": {"Al": 0.1, "F": 0.03, "H": 0.47, "O": 0.39}}, "isotopes": {"¹H": {"I": "1/2", "γ/2π_MHz/T": 42.577, "natural_abundance_percent": 99.9885, "tests_on_radicals": {"with s-like spin": {"all_electron_a_in_HSE06_MHz": 1440, "VASP's_error_percent": {"HSE06": 0, "r²SCAN": 1, "PBEsol": 0}}}}, "¹⁹F": {"I": "1/2", "γ/2π_MHz/T": 40.078, "natural_abundance_percent": 100.0, "tests_on_radicals": {"with s-like spin": {"all_electron_a_in_HSE06_MHz": 999, "VASP's_error_percent": {"HSE06": -1, "r²SCAN": 7, "PBEsol": 0}}, "with pure p spin": {"all_electron_a_in_HSE06_MHz": 153, "VASP's_error_percent": {"HSE06": 32, "r²SCAN": 205, "PBEsol": 59}}, "VASP's_error_in_b_in_HSE06_percent": 1}}, "¹⁷O": {"I": "5/2", "γ/2π_MHz/T": -5.774, "Q_barn": -0.0256, "natural_abundance_percent": 0.038, "tests_on_radicals": {"with s-like spin": {"all_electron_a_in_HSE06_MHz": -275, "VASP's_error_percent": {"HSE06": 3, "r²SCAN": 15, "PBEsol": 6}}, "with pure p spin": {"all_electron_a_in_HSE06_MHz": -58.8, "VASP's_error_percent": {"HSE06": 5, "r²SCAN": 69, "PBEsol": 19}}, "VASP's_error_in_b_in_HSE06_percent": 2}}, "²⁷Al": {"I": "5/2", "γ/2π_MHz/T": 11.103, "Q_barn": 0.1466, "natural_abundance_percent": 100.0, "tests_on_radicals": {"with s-like spin": {"all_electron_a_in_HSE06_MHz": 640, "VASP's_error_percent": {"HSE06": -1, "r²SCAN": -5, "PBEsol": 0}}, "with pure p spin": {"all_electron_a_in_HSE06_MHz": -118, "VASP's_error_percent": {"HSE06": 4, "r²SCAN": 11, "PBEsol": -4}}, "VASP's_error_in_b_in_HSE06_percent": 0}}}, "about_the_shells": "No symmetry was imposed on the runs. The approximate point group has those of the crystal's operations that keep the nearby atoms within 0.07 Å (0.2 Å in a flexible network, if its bonds match), and the main spins and their couplings within 15%, in HSE06 or on a mesh if one was run. Spins and tensors are averaged over it, since the supercell and its k-point often have less symmetry than the defect. Where they split like nuclei by more than that, the group found is too low. A shell is the nuclei of one element that lie about as far from the defect's middle and whose principal values match within about 5% of the largest, by symmetry or by chance. Its values are their mean, and its place, neighbours and axis are those of one of them. Only the defect's own atoms, those with the most spin and the most strongly coupled are given, and none that lies nearly as close to the defect's image in the next cell. The values are for one frozen structure, whose spin can be gathered on fewer atoms than ESR finds. A real centre that hops or tunnels between like distortions shows their average, and one on another of the host's sites may differ.", "approximate_point_group": "C1", "shells": [{"nucleus": "¹H", "count": 1, "role": "the defect's own and the one with the most spin in HSE06", "place_Å": "-0.52 0.73 0.62", "neighbours": "1 O at 1.44 Å", "spin_on_each_atom": {"HSE06": 0.505, "DD-PBE0": 0.511, "r²SCAN": 0.502, "PBEsol": 0.47}, "spin_in_its_sphere_in_HSE06": {"s": 0.205, "p": 0.01}, "isotropic_a_MHz": {"HSE06": 787, "DD-PBE0": 799, "r²SCAN": 820, "PBEsol": 709}, "axial_b_MHz": {"HSE06": 11.6, "DD-PBE0": 11.7, "r²SCAN": 11.9, "PBEsol": 11.0}, "principal_values_in_HSE06_MHz": [810, 781, 769], "axis_of_b_in_HSE06": "0.95 -0.21 0.24"}, {"nucleus": "¹⁹F", "count": 1, "role": "the defect's own", "place_Å": "0.52 -0.73 -0.62", "from_the_nearest_atom_with_the_most_spin_Å": 2.19, "neighbours": "3 Al at 1.86 to 2.13 Å", "spin_on_each_atom": {"HSE06": 0.029, "DD-PBE0": 0.029, "r²SCAN": 0.029, "PBEsol": 0.032}, "spin_in_its_sphere_in_HSE06": {"s": 0.004, "p": 0.018}, "isotropic_a_MHz": {"HSE06": 354, "DD-PBE0": 354, "r²SCAN": 362, "PBEsol": 380}, "core's_part_of_a_in_HSE06_MHz": -24.2, "axial_b_MHz": {"HSE06": 46.7, "DD-PBE0": 47.1, "r²SCAN": 47.9, "PBEsol": 46.4}, "principal_values_in_HSE06_MHz": [448, 308, 307], "axis_of_b_in_HSE06": "-0.37 0.64 0.67"}, {"nucleus": "¹⁷O", "count": 1, "place_Å": "-1.96 0.80 0.55", "from_the_nearest_atom_with_the_most_spin_Å": 1.44, "neighbours": "1 H at 1.44 Å and 3 Al at 1.79 to 1.94 Å", "spin_on_each_atom": {"HSE06": 0.222, "DD-PBE0": 0.224, "r²SCAN": 0.224, "PBEsol": 0.212}, "spin_in_its_sphere_in_HSE06": {"s": 0.019, "p": 0.177}, "isotropic_a_MHz": {"HSE06": -163, "DD-PBE0": -170, "r²SCAN": -171, "PBEsol": -144}, "core's_part_of_a_in_HSE06_MHz": 28.9, "axial_b_MHz": {"HSE06": -36.5, "DD-PBE0": -36.9, "r²SCAN": -37.0, "PBEsol": -33.9}, "principal_values_in_HSE06_MHz": [-236, -127, -127], "axis_of_b_in_HSE06": "1.00 -0.06 0.01", "quadrupole_coupling_eQVzz/h_MHz": {"HSE06": 1.07, "DD-PBE0": 1.05, "r²SCAN": 1.05, "PBEsol": 1.06}, "η_in_HSE06": 0.8}, {"nucleus": "²⁷Al", "count": 1, "place_Å": "0.86 -0.57 1.20", "from_the_nearest_atom_with_the_most_spin_Å": 1.98, "neighbours": "3 O at 1.73 to 1.77 Å, 1 F at 1.86 Å and 1 H at 1.98 Å", "spin_on_each_atom": {"HSE06": 0.046, "DD-PBE0": 0.045, "r²SCAN": 0.043, "PBEsol": 0.049}, "spin_in_its_sphere_in_HSE06": {"s": 0.006, "p": 0.02, "d": 0.014}, "isotropic_a_MHz": {"HSE06": 53.2, "DD-PBE0": 50.4, "r²SCAN": 53.4, "PBEsol": 72.7}, "axial_b_MHz": {"HSE06": 10.7, "DD-PBE0": 10.7, "r²SCAN": 10.4, "PBEsol": 10.8}, "principal_values_in_HSE06_MHz": [74.5, 42.8, 42.2], "axis_of_b_in_HSE06": "0.67 -0.62 0.41", "quadrupole_coupling_eQVzz/h_MHz": {"HSE06": 14.0, "DD-PBE0": 14.2, "r²SCAN": 13.5, "PBEsol": 13.4}, "η_in_HSE06": 0.27}, {"nucleus": "¹⁷O", "count": 1, "place_Å": "1.88 0.82 1.36", "from_the_nearest_atom_with_the_most_spin_Å": 2.51, "neighbours": "3 Al at 1.73 to 1.84 Å", "spin_on_each_atom": {"HSE06": 0.046, "DD-PBE0": 0.046, "r²SCAN": 0.048, "PBEsol": 0.05}, "spin_in_its_sphere_in_HSE06": {"s": 0.004, "p": 0.035}, "isotropic_a_MHz": {"HSE06": -37.8, "DD-PBE0": -38.2, "r²SCAN": -40.7, "PBEsol": -38.0}, "core's_part_of_a_in_HSE06_MHz": 5.61, "axial_b_MHz": {"HSE06": -7.81, "DD-PBE0": -7.77, "r²SCAN": -8.15, "PBEsol": -7.97}, "principal_values_in_HSE06_MHz": [-53.4, -30.1, -29.9], "axis_of_b_in_HSE06": "0.93 0.08 0.35", "quadrupole_coupling_eQVzz/h_MHz": {"HSE06": 3.53, "DD-PBE0": 3.54, "r²SCAN": 3.38, "PBEsol": 3.31}, "η_in_HSE06": 0.28}, {"nucleus": "¹⁷O", "count": 1, "place_Å": "0.51 2.28 -0.69", "from_the_nearest_atom_with_the_most_spin_Å": 2.28, "neighbours": "3 Al at 1.77 to 1.87 Å", "spin_on_each_atom": {"HSE06": 0.035, "DD-PBE0": 0.035, "r²SCAN": 0.036, "PBEsol": 0.04}, "spin_in_its_sphere_in_HSE06": {"s": 0.004, "p": 0.028}, "isotropic_a_MHz": {"HSE06": -34.3, "DD-PBE0": -34.8, "r²SCAN": -36.6, "PBEsol": -34.3}, "core's_part_of_a_in_HSE06_MHz": 4.3, "axial_b_MHz": {"HSE06": -6.17, "DD-PBE0": -6.12, "r²SCAN": -6.51, "PBEsol": -6.51}, "principal_values_in_HSE06_MHz": [-46.7, -28.2, -28.1], "axis_of_b_in_HSE06": "0.40 0.70 -0.59", "quadrupole_coupling_eQVzz/h_MHz": {"HSE06": 3.31, "DD-PBE0": 3.31, "r²SCAN": 3.14, "PBEsol": 3.06}, "η_in_HSE06": 0.16}, {"nucleus": "¹⁷O", "count": 1, "place_Å": "-0.45 -0.67 2.38", "from_the_nearest_atom_with_the_most_spin_Å": 2.25, "neighbours": "4 Al at 1.77 to 2.00 Å", "spin_on_each_atom": {"HSE06": 0.033, "DD-PBE0": 0.033, "r²SCAN": 0.034, "PBEsol": 0.036}, "spin_in_its_sphere_in_HSE06": {"s": 0.003, "p": 0.026}, "isotropic_a_MHz": {"HSE06": -28.4, "DD-PBE0": -28.8, "r²SCAN": -30.0, "PBEsol": -28.3}, "core's_part_of_a_in_HSE06_MHz": 4.17, "axial_b_MHz": {"HSE06": -5.98, "DD-PBE0": -5.95, "r²SCAN": -6.21, "PBEsol": -6.15}, "principal_values_in_HSE06_MHz": [-40.4, -22.5, -22.4], "axis_of_b_in_HSE06": "-0.23 -0.54 0.81", "quadrupole_coupling_eQVzz/h_MHz": {"HSE06": -0.84, "DD-PBE0": -0.84, "r²SCAN": -0.77, "PBEsol": -0.74}, "η_in_HSE06": 0.21}, {"nucleus": "¹⁷O", "count": 1, "place_Å": "-0.43 2.27 2.33", "from_the_nearest_atom_with_the_most_spin_Å": 2.3, "neighbours": "4 Al at 1.82 to 2.02 Å", "spin_on_each_atom": {"HSE06": 0.021, "DD-PBE0": 0.021, "r²SCAN": 0.021, "PBEsol": 0.024}, "spin_in_its_sphere_in_HSE06": {"s": 0.002, "p": 0.016}, "isotropic_a_MHz": {"HSE06": -16.5, "DD-PBE0": -16.7, "r²SCAN": -17.6, "PBEsol": -16.5}, "core's_part_of_a_in_HSE06_MHz": 2.61, "axial_b_MHz": {"HSE06": -3.88, "DD-PBE0": -3.87, "r²SCAN": -4.07, "PBEsol": -3.97}, "principal_values_in_HSE06_MHz": [-24.2, -12.6, -12.5], "axis_of_b_in_HSE06": "-0.24 0.65 0.72", "quadrupole_coupling_eQVzz/h_MHz": {"HSE06": -1.07, "DD-PBE0": -1.07, "r²SCAN": -1.01, "PBEsol": -0.99}, "η_in_HSE06": 0.12}], "agreement_between_methods": {"about": "Each is against HSE06. The overlap is 1 − Σ|s − s′|/Σ(|s| + |s′|) over all atoms, and is 1 where their spins are the same. The counts and the mean are over the shells above that have a principal value of 5 MHz or more in HSE06, and the mean is of the changes' sizes, in the principal value whose axis lies nearest to that of HSE06's largest.", "DD-PBE0": {"overlap_of_the_atoms'_spins": 0.99, "shells_with_the_same_sign_of_a": "8 of 8", "same_strongest_shell": true, "mean_change_in_the_largest_principal_value_percent": 1}, "r²SCAN": {"overlap_of_the_atoms'_spins": 0.99, "shells_with_the_same_sign_of_a": "8 of 8", "same_strongest_shell": true, "mean_change_in_the_largest_principal_value_percent": 4}, "PBEsol": {"overlap_of_the_atoms'_spins": 0.96, "shells_with_the_same_sign_of_a": "8 of 8", "same_strongest_shell": true, "mean_change_in_the_largest_principal_value_percent": 7}}, "host_crystal": {"space_group": "C2/m", "primitive_cell_Å": ["0.0000 2.9100 0.0000", "-1.3533 0.0000 5.4554", "5.9045 -1.4550 -0.0128"], "supercell_matrix": [[4, -1, 0], [1, -1, -2], [3, 2, 1]], "nearest_image_Å": 12.9}, "run_times": ["a rough start in PBEsol or PBEsol+U, an HSE06 relaxation, and the couplings in HSE06 and then in the three other methods, in VASP (191 atoms): 4,224 s on 16 vCPUs (AMD EPYC)."]}